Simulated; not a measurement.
{"formula": "Cs2Sn(IO3)6", "space_group": "R-3", "property": "electric field gradients and quadrupole couplings", "method": {"name": "r²SCAN", "program": "dft", "known_error": "In our tests on 74 crystals, 83 quadrupole couplings of various elements lay typically 10% from the measured ones, and within 25% four times in five, though small ones can be far off."}, "notes": ["The gradients are for atoms at rest. Vzz is the tensor's principal value of largest size. A coupling is the size of eQVzz/h, for the isotope's tabulated quadrupole moment Q (Stone, IAEA, INDC(NDS)-0833, 2021). A site's number counts its element's sites in the structure's order.", "Spin–orbit coupling is left out, which can move the gradients at and beside Sn and I. In our tests it moved some heavy elements' by next to nothing, and Bi's in Bi₂Se₃ by over half.", "The remaining notes are on the crystal's structure and ground state.", "The gap in r²SCAN is typically 20 to 30% too narrow, by our tests."], "structure": {"cell": {"a": 11.768, "c": 11.804}, "sites": [["Cs", "6c", 0, 0, 0.3385], ["Sn", "3a", 0, 0, 0], ["I", "18f", 0.0227, 0.4065, 0.7766], ["O", "18f", 0.0348, 0.5738, 0.3598], ["O", "18f", 0.0557, 0.1544, 0.1094], ["O", "18f", 0.0594, 0.5375, 0.13]], "relaxed_in": "r²SCAN", "starting_structure": "a calculated one from the Materials Cloud three-dimensional crystals database, as copied in the data set Massive Atomic Diversity"}, "values": {"sites": {"Cs": {"Vzz_1e21_V_per_m2": 3.93, "asymmetry": 0.0, "isotope": "133Cs", "quadrupole_coupling_size_MHz": 0.326, "highest_NQR_line_MHz": 0.07}, "Sn": {"Vzz_1e21_V_per_m2": -0.92, "asymmetry": 0.0}, "I": {"Vzz_1e21_V_per_m2": -56.5, "asymmetry": 0.4, "Vzz_axis": "at 54° to its shortest bond (to O)", "isotope": "127I", "quadrupole_coupling_size_MHz": 940, "highest_NQR_line_MHz": 274}, "O1": {"Vzz_1e21_V_per_m2": 13.9, "asymmetry": 0.03, "isotope": "17O", "quadrupole_coupling_size_MHz": 8.62, "highest_NQR_line_MHz": 2.59}, "O2": {"Vzz_1e21_V_per_m2": 14.1, "asymmetry": 0.39, "isotope": "17O", "quadrupole_coupling_size_MHz": 8.73, "highest_NQR_line_MHz": 2.55}, "O3": {"Vzz_1e21_V_per_m2": 15.5, "asymmetry": 0.07, "isotope": "17O", "quadrupole_coupling_size_MHz": 9.59, "highest_NQR_line_MHz": 2.88}}}, "ground_state": {"method": "r²SCAN", "program": "dft", "energy_above_hull_meV_per_atom": 0, "magnetic_order": "none"}, "notes_on_the_results": {"notes": ["By Löwdin's projections, I's p orbital along the axis of Vzz holds 1.15 electrons, and the two across it 0.84 each on average. These counts move charge from anions to cations, so they compare only between sites with like neighbours, and to about 0.03 electron. In our tests such counts followed large changes of a gradient, but not always those of about 10%."]}, "run_times": {"this_property": ["r²SCAN single point with electric field gradients (27 atoms, 100 k-points): 13 s on 16 vCPUs (AMD EPYC).", "r²SCAN single point (27 atoms, 100 k-points): 12 s on 16 vCPUs (AMD EPYC).", "Together these used 6.7 vCPU-minutes."]}}